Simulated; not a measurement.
{"formula": "EuCdPb", "space_group": "P6_3mc", "property": "optical response and colour of a metal", "method": {"name": "r²SCAN", "program": "dft", "known_error": "In our tests on 21 metals, its reflectance near 633 nm missed the measured one by 4 percentage points in the median, but by 19 to 28 in copper, TiN and AuAl₂, and in an earlier test by 38 in VN."}, "notes": ["The spectrum is that of independent particles, without local fields or spin–orbit coupling. The free electrons' damping isn't calculated, but taken as 0.1 eV. The transitions between bands are smeared by 0.1 eV, and their lifetimes, which would smooth peaks and dips, are left out.", "A reflectance is a flat surface's at normal incidence, and the colour is that of its mirror reflection in daylight. They and ε are means over polarisations. The film is free-standing and has that mean ε, and the sunlight is AM1.5G. The sphere is far smaller than the wavelength, and a value for a range is a mean over photon energy.", "These are the figures of the magnetic order that is given, and can change much with that order. The plasma energy and colour can be far off if the moments are false. r²SCAN misplaces the f levels of Eu, so the transitions from or to them are unreliable.", "The remaining notes are on the crystal's structure and ground state.", "r²SCAN puts Eu's filled 4f levels too high, which narrows the gap of a compound of divalent Eu or closes it, and its volume can be 5% too small.", "r²SCAN can choose the wrong magnetic order in a metal."], "caution": "Some of these results are doubtful; see the notes after them.", "values": {"unscreened_plasma_energy_of_free_electrons_eV": null, "polarisation_of_plasmon_and_onset": "none, as they are those of the mean ε", "lowest_plasmon_eV": null, "interband_onset_eV": null, "reflectance_percent": {"450 nm": 60, "550 nm": 64, "633 nm": 59, "650 nm": 58}, "permittivity_at_633_nm": {"ε1": 16, "ε2": 38}, "interband_ε2": {"0.5 eV": 19, "0.75 eV": 17, "1 eV": 17, "1.25 eV": 20, "1.5 eV": 19, "2 eV": 39, "3 eV": 15, "5 eV": 4.6}, "colour_CIELAB": {"L*": 83, "a*": -3, "b*": 2, "C*": 4}, "sunlight_absorbed_by_an_opaque_piece_percent": 45, "daylight_through_a_10_nm_film_percent": 12, "width_of_hyperbolic_range_eV": 0.0, "absorption_of_a_small_sphere_in_water_um2_per_um3": {"400 to 700 nm": 11, "700 to 1350 nm": 2.8}, "mean_interband_ε2_from_800_to_2500_nm": 19}, "structure": {"cell": {"a": 5.025, "c": 7.967}, "sites": [["Eu", "2a", 0, 0, 0], ["Cd", "2b", "1/3", "2/3", 0.2009], ["Pb", "2b", "1/3", "2/3", 0.7917]], "relaxed_in": "r²SCAN", "starting_structure": "a calculated one from the Materials Project"}, "ground_state": {"method": "r²SCAN", "program": "dft", "energy_above_hull_meV_per_atom": 0, "magnetic_order": "ferromagnetic", "kind_of_order_is_decided_in_this_method": false}, "notes_on_the_results": {"notes": ["In this method it is a semimetal, whose few free carriers depend on how the Fermi level is smeared. Their plasma energy comes out about 1.5 eV (1.7 across c and 1.1 along c), which is too rough to count as a value, and the plasmon gets none either.", "Up to 8 eV, the mean ε₂ of the transitions between bands has a local peak of 40 at 2.1 eV. It is already over 1 at 0.3 eV, the lowest energy that is looked at, so no onset is given.", "At 633 nm, depending on the polarisation, it reflects 58% across c and 61% along c, a contrast of 3 points.", "The absorption of a small sphere of it in water has no strong, clear peak between 0.5 and 5 eV, but rises to 106 μm² per μm³ by 5 eV. The sphere's plasmon needs ε₁ near −3.5 and a small ε₂.", "The remaining notes are on the crystal's structure and ground state.", "Learned potentials relaxed some other structures of this formula and put them higher, and DFT didn't calculate them, so one may still be lower.", "The magnetic order is undecided, since the lowest states are too close to rank with confidence.", "Spin–orbit coupling takes the ground state's density of states at the Fermi level from 0.13 to 0.20 per eV per atom."]}, "run_times": {"this_property": ["r²SCAN single point with independent-particle optics (6 atoms, 800 k-points, 72 empty bands, spin-polarised): 88 min on 4 vCPUs (AMD EPYC)."]}}